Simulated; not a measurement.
{"formula": "TaON", "space_group": "I4_1md", "property": "piezoelectric response", "method": {"name": "r²SCAN, from the Berry phases and stresses of strained cells, the Born charges and the vibrations at Γ, at 0 K", "program": "dft", "known_error": "In our tests of r²SCAN on three crystals like wurtzite, d₃₃ was 2 to 20% from the measured one, and a soft crystal's coefficients, or those whose electrons' and atoms' parts largely cancel, can be much further off."}, "notes": ["The coefficients are the independent ones of one domain, in Voigt's notation, with x along a and y in the plane of a and b. e is for a held strain, and d for a free crystal. Both change sign in the inverted crystal.", "The values leave out spin–orbit coupling.", "The remaining notes are on the crystal's structure and ground state.", "The gap in r²SCAN is typically 20 to 30% too narrow, by our tests."], "structure": {"cell": {"a": 3.907, "c": 10.279}, "sites": [["Ta", "4a", 0, 0, 0], ["O", "4a", 0, 0, 0.2279], ["N", "4a", 0, 0, 0.8112]], "relaxed_in": "r²SCAN", "starting_structure": "a calculated one from the Alexandria database"}, "values": {"largest_longitudinal_e_C_per_m2": 2.18, "largest_longitudinal_d_pC_per_N": 14.0, "largest_shear_d_pC_per_N": 33.1, "size_of_hydrostatic_d_pC_per_N": 6.4, "largest_longitudinal_g_mV_m_per_N": 44.3, "largest_thickness_coupling_k2_percent": 5.8, "largest_shear_thickness_coupling_k2_percent": 15.2, "largest_clamped_film_e31f_C_per_m2": 1.71, "largest_harvesting_figure_GPa": 9.7, "e_C_per_m2": {"e15": -1.65, "e31": -1.66, "e33": -1.18}, "d_pC_per_N": {"d15": -33.1, "d31": -2.2, "d33": -2.0}, "elastic_constants_GPa": {"C11": 483, "C12": 130, "C13": 164, "C33": 232, "C44": 49.8, "C66": 67.8}}, "ground_state": {"method": "r²SCAN", "program": "dft", "energy_above_hull_meV_per_atom": 74, "magnetic_order": "none"}, "notes_on_the_results": {"notes": ["The longitudinal e is largest in size along any direction 49° from c, at −2.18 C/m². Of that, −0.31 comes from the electrons with the atoms held, and −1.87 from the atoms' shifts.", "A plate's most nearly longitudinal thickness vibration has a coupling k² of up to 5.8%, with the plate's normal along (x, y, z) = (0.45, 0.45, 0.77). Along it, the static permittivity with the cell held is 29.9, and the stiffness against stretching is 271 GPa. A shear thickness vibration's k² is up to 15.2%, with the normal along any direction normal to c. Its motion is along (x, y, z) = (0.00, 0.00, 1.00) if the normal lies along x, with an e of 1.65 C/m² in size and a stiffness at zero field of 49.8 GPa. The static permittivity along that normal is 34.4.", "In a film that its substrate holds in the plane, the transverse coefficient e₃₁,f, which is the charge on its faces for a stretch in the plane, is up to 1.71 C/m² in size, with the film's normal along (x, y, z) = (0.58, 0.58, 0.56). With that normal, e₃₁,f is +1.71 C/m² for a stretch along (x, y, z) = (−0.40, −0.40, 0.83), against +0.45 for one across that. Of the +1.71, +0.77 comes from the electrons with the atoms held, and +0.94 from the atoms' shifts, to which the vibration at 99 cm⁻¹ (98% Ta, by kinetic energy) gives +1.14. The harvesting figure e₃₁,f²/ε is up to 9.7 GPa, with the normal along (x, y, z) = (0.57, 0.57, 0.58), where the film's relative permittivity is 34.0.", "In size, the largest longitudinal d is 14.0 pC/N, along any direction 54° from c. The largest voltage coefficient g of a plate with electrodes on its faces, which is d over the free crystal's permittivity, both along its normal, is 44.3 mV m/N, along any direction 50° from c. The largest shear coefficient of any cut is 33.1 pC/N in size, with the field along any direction normal to c, and the shear in a plane that contains the field. The hydrostatic coefficient, which is the polarisation that an equal pressure on all sides gives, is 6.4 pC/N in size. For a field along the polar axis, in whichever sense gives the larger result, the least of the three principal strain coefficients is 2.0 pC/N, so the crystal swells in every direction.", "The remaining notes are on the crystal's structure and ground state.", "The crystal lies 74 meV per atom above another structure of this formula, a measured one (COD 1525454) in space group P2_1/c."]}, "run_times": {"this_property": ["r²SCAN DFPT Γ-point phonons, permittivity and Born charges with their ground state (6 atoms, 200 k-points, further k-points of its own for the field's response): 45 s on 4 vCPUs (Intel Xeon).", "r²SCAN single point with Berry-phase polarisation, 5 runs (6 atoms, 7×7×7 k-mesh): 8 to 14 s each on 4 vCPUs (Intel Xeon), summing to 55 s.", "Together these used 6.7 vCPU-minutes."]}}